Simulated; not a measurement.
{"formula": "TlHI2", "space_group": "P2_1/c", "property": "Bader charges", "method": {"name": "r²SCAN+rVV10, with Bader's analysis of the density", "program": "our DFT code", "known_error": "In our tests on over 100 crystals, our DFT code's and VASP's mean charges of an element differed by 0.01 e in the median, and by about 0.3 e at most, in perchlorates, where our DFT code's match a calculation with all the electrons."}, "notes": ["Sites are numbered by element in the order of the structure's list, and are given only where an element's atoms differ by 0.05 e or more.", "A Bader charge is not an oxidation state: in a salt it's usually smaller, and in an alloy it also counts how the atoms share the space.", "Our own script averages the atoms' charges, and gives any maximum of the density on a bond between two like atoms of a non-metal or metalloid to those atoms.", "The values leave out spin–orbit coupling.", "The remaining notes are on the crystal's structure and ground state.", "Without spin–orbit coupling, the gap in r²SCAN+rVV10 of a halide of Tl or Pb is typically about 10% too narrow.", "With spin–orbit coupling a gap in r²SCAN+rVV10 is usually too narrow, so it needn't be nearer the real one than the gap without."], "values": {"mean_charges_e": {"Tl": 0.61, "H": 0.05, "I": -0.33}, "charges_of_unlike_sites_e": {"I1": -0.51, "I2": -0.15}, "mean_basin_volumes_Å3": {"Tl": 33.3, "H": 6.2, "I": 48.7}}, "structure": {"cell": {"a": 7.336, "b": 8.891, "c": 8.56, "beta": 101.24}, "sites": [["Tl", "4e", 0.159, 0.0604, 0.2855], ["H", "4e", 0.4099, 0.6765, 0.6416], ["I", "4e", 0.1227, 0.7576, 0.016], ["I", "4e", 0.3927, 0.0939, 0.7532]], "relaxed_in": "r²SCAN+rVV10", "starting_structure": "a calculated one from the Alexandria database"}, "ground_state": {"method": "r²SCAN+rVV10", "program": "our DFT code", "energy_above_hull_meV_per_atom": 46, "magnetic_order": "none"}, "run_times": {"this_property": ["Our DFT code, r²SCAN+rVV10 single point with Bader charges (16 atoms, 72 k-points): 25 s on 16 vCPUs (Intel Xeon)."]}}